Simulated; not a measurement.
{"formula": "LaY2ScSe4", "space_group": "P2/m", "property": "Bader charges", "method": {"name": "r²SCAN, with Bader's analysis of the density", "program": "our DFT code", "known_error": "In our tests on over 100 crystals, our DFT code's and VASP's mean charges of an element differed by 0.01 e in the median, and by about 0.3 e at most, in perchlorates, where our DFT code's match a calculation with all the electrons."}, "notes": ["Sites are numbered by element in the order of the structure's list, and are given only where an element's atoms differ by 0.05 e or more.", "A Bader charge is not an oxidation state: in a salt it's usually smaller, and in an alloy it also counts how the atoms share the space.", "Our own script averages the atoms' charges, and gives any maximum of the density on a bond between two like atoms of a non-metal or metalloid to those atoms.", "Electrons between the atoms, as in an electride, count as an atom's unless the density has a maximum there."], "structure": {"cell": {"a": 7.078, "b": 4.079, "c": 7.124, "beta": 109.23}, "sites": [["La", "1a", 0, 0, 0], ["Y", "1e", 0.5, 0.5, 0], ["Y", "1g", 0.5, 0, 0.5], ["Sc", "1f", 0, 0.5, 0.5], ["Se", "2m", 0.2462, 0, 0.7344], ["Se", "2n", 0.2575, 0.5, 0.2672]], "relaxed_in": "r²SCAN", "starting_structure": "a calculated one from the Alexandria database"}, "values": {"mean_charges_e": {"La": 1.49, "Y": 1.71, "Sc": 1.56, "Se": -1.61}, "charges_of_unlike_sites_e": {"Y1": 1.67, "Y2": 1.74}, "mean_basin_volumes_Å3": {"La": 22.3, "Y": 16.3, "Sc": 12.9, "Se": 31.6}}, "ground_state": {"method": "r²SCAN", "program": "our DFT code", "energy_above_hull_meV_per_atom": 52, "magnetic_order": "none"}, "run_times": {"this_property": ["Our DFT code, r²SCAN single point with Bader charges (8 atoms, 432 k-points): 14 s on 16 vCPUs (AMD EPYC)."]}}